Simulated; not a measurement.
{"formula": "Al5P3S3", "space_group": "Pmm2", "property": "electronic permittivity and Born charges", "method": {"name": "HSE06 perturbation theory, with the ions held, on the structure from r²SCAN", "program": "dft", "known_error": "In our tests of HSE06 on 19 crystals without moments, the electronic permittivity was typically 2% from the measured one, and at worst 35% too low."}, "notes": ["The indices and the reflectance, at normal incidence, hold well below the gap and above the vibrations, and the polarisability is by Clausius and Mossotti's relation. A single permittivity is a mean over directions, and the single index and the reflectance follow from the mean electronic permittivity. The principal indices are listed lowest first, and the birefringence is their spread.", "Tensors have x along a and y in the plane of a and b, and a Born tensor is that of the atom at its site's listed position, with a row for each direction of the field. An element's sites are numbered in the structure's order.", "The structure's stability wasn't tested in HSE06.", "The remaining notes are on the crystal's structure and ground state.", "The gap in r²SCAN is typically 20 to 30% too narrow, by our tests."], "caution": "Some of these results are doubtful; see the notes after them.", "structure": {"cell": {"a": 3.793, "b": 11.369, "c": 5.44}, "sites": [["Al", "1a", 0, 0, 0], ["Al", "2g", 0, 0.3432, 0.0155], ["Al", "2h", 0.5, 0.171, 0.5041], ["P", "1c", 0.5, 0, 0.2571], ["P", "2g", 0, 0.1739, 0.7588], ["S", "1b", 0, 0.5, 0.7837], ["S", "2h", 0.5, 0.336, 0.2645]], "relaxed_in": "r²SCAN", "starting_structure": "a calculated one from the Alexandria database"}, "values": {"electronic_permittivity": 5.65, "refractive_index": 2.38, "principal_refractive_indices": [2.351, 2.382, 2.401], "birefringence": 0.05, "reflectance_below_the_gap": 0.166, "electronic_polarisability_Å3_per_formula_unit": 34.1, "electronic_permittivity_tensor": [[5.76, 0, 0], [0, 5.53, 0], [0, 0, 5.67]], "born_charges_e": [{"site": "Al1", "mean": 2.06, "tensor": [[2.22, 0, 0], [0, 1.78, 0], [0, 0, 2.18]]}, {"site": "Al2", "mean": 2.65, "tensor": [[2.72, 0, 0], [0, 3.11, -0.54], [0, 0.53, 2.12]]}, {"site": "Al3", "mean": 2.26, "tensor": [[2.27, 0, 0], [0, 1.98, 0.01], [0, 0.02, 2.52]]}, {"site": "P1", "mean": -2.03, "tensor": [[-2.2, 0, 0], [0, -1.68, 0], [0, 0, -2.22]]}, {"site": "P2", "mean": -2.02, "tensor": [[-2.11, 0, 0], [0, -1.86, -0.05], [0, -0.16, -2.11]]}, {"site": "S1", "mean": -1.89, "tensor": [[-1.05, 0, 0], [0, -3.37, 0], [0, 0, -1.26]]}, {"site": "S2", "mean": -1.95, "tensor": [[-2.37, 0, 0], [0, -1.6, 0.68], [0, 0.43, -1.89]]}]}, "ground_state": {"method": "r²SCAN", "program": "dft", "energy_above_hull_meV_per_atom": 11, "magnetic_order": "none"}, "notes_on_the_results": {"notes": ["Those differ slightly, which adds to the error of any difference between the runs, and can by itself fail a check.", "The field's k-mesh was a little too coarse. So HSE06's response is corrected by two thirds of the change that r²SCAN shows from that mesh to a converged one, since HSE06's electronic permittivity changed by about that share in our tests. Uncorrected, the mean electronic permittivity is 5.54."]}, "run_times": {"this_property": ["HSE06 single point (11 atoms, 24 k-points): 7 s on 16 vCPUs (AMD EPYC).", "HSE06 DFPT permittivity and Born charges with their ground state (11 atoms, 24 k-points): 8.6 min on 16 vCPUs (AMD EPYC).", "r²SCAN DFPT permittivity and Born charges with their ground state (11 atoms, 24 k-points): 51 s on 4 vCPUs (AMD EPYC).", "r²SCAN DFPT permittivity and Born charges with their ground state (11 atoms, 64 k-points, further k-points of its own for the field's response): 18 s on 16 vCPUs (AMD EPYC).", "Together these used 2.4 vCPU-hours."]}}